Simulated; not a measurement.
{"formula": "SrBi2O4", "space_group": "C2/m", "property": "point defect", "of": {"defect": "interstitial H"}, "method": {"name": "HSE06 supercell at one k-point, with the atoms relaxed from where r²SCAN+rVV10 left them after a search in PBEsol, and corrected for its size, with r²SCAN+rVV10's changes of energy in a larger supercell of 140 atoms", "program": "VASP 6.6.1, with our DFT code for the band gap and the permittivities, and pydefect 0.10.1 for the correction", "known_error": "Hydrogen's levels were 0.09 eV from measured ones on average in eight semiconductors, though in wide gaps it came out deep where a shallow state is also seen; those tests had no larger supercell and no relaxation in the hybrid."}, "notes": ["Charges from +1 to −1 were calculated, in a supercell of 56 atoms whose images lie 10.5 Å apart. There, at one mean-value k-point, away from Γ, VASP relaxed 24 defect structures with PBEsol, and then, with r²SCAN+rVV10, the best at each charge that the defect held. A relaxation stops, often at its first step in the second functional, once it is predicted to gain under 4 meV more in the first or 8 meV in the second, and that gain is counted. One that runs out of steps may have up to 50 meV left. The size correction (after Kumagai and Oba) uses a static permittivity of 9 to 26 by axis.", "Only its likeliest places were calculated, so a lower one may have been missed. Only the nearest neighbours are listed, so longer bonds may be left out.", "In such a compound of Bi, HSE06's gap may be too wide as well as too narrow, and the levels' depths err with it.", "The remaining notes are on the crystal's structure and ground state.", "Without spin–orbit coupling, a wide gap in r²SCAN+rVV10 of an oxide of Bi is typically within about 10% of the measured edge of absorption.", "With spin–orbit coupling a gap in r²SCAN+rVV10 is usually too narrow, so it needn't be nearer the real one than the gap without."], "structure": {"cell": {"a": 19.22, "b": 4.328, "c": 5.991, "beta": 93.55}, "sites": [["Sr", "4i", 0.2349, 0, 0.2605], ["Bi", "4i", 0.101, 0, 0.8121], ["Bi", "4i", 0.4248, 0, 0.7258], ["O", "4i", 0.0914, 0, 0.1713], ["O", "4i", 0.2056, 0, 0.8501], ["O", "4i", 0.3267, 0, 0.5764], ["O", "4i", 0.4057, 0, 0.0739]], "relaxed_in": "r²SCAN+rVV10", "starting_structure": "a calculated one from the Materials Project"}, "values": {"host_band_gap_eV": 3.78, "stable_charges": [1, -1], "transition_levels": [{"charges": "+1/-1", "above_valence_band_eV": 3.4, "below_conduction_band_eV": 0.38}]}, "ground_state": {"method": "r²SCAN+rVV10", "program": "our DFT code", "energy_above_hull_meV_per_atom": 0, "magnetic_order": "none"}, "notes_on_the_results": {"notes": ["VASP then relaxed the perfect cell and three of the defect's structures in HSE06, on the same lattice but without dispersion forces. The perfect cell's atoms moved by up to 0.07 Å, which gained 0.13 eV, and the defect's structures were given the same moves beforehand. The valence-band top is the perfect cell's highest level, moved by r²SCAN's step from its k-point to the true top. The gap of 3.78 eV is HSE06's by our DFT code on r²SCAN's structure, plus the 0.05 eV by which relaxing widened it at the cell's k-point. These values leave out spin–orbit coupling, which narrows the ground state's gap by 0.17 eV.", "With r²SCAN+rVV10, VASP also relaxed the states that are stable or nearly so in a larger supercell, of 140 atoms whose images lie 14.5 Å apart, and corrected them likewise. That changed their energies by −0.01 eV at +1, 0.00 eV at 0 and 0.00 eV at −1. HSE06 wasn't run in that cell, and its energies at those charges are given the same changes.", "As the Fermi level rises through the gap, the defect's charge goes from +1 to −1. (+1/−1) lies 3.40 eV above the valence-band top and 0.38 eV below the conduction-band bottom. It takes more than one electron at once (negative U), and there the charge 0 lies 0.35 eV higher by a hydrogen-like estimate.", "Counting from the valence-band top, the study from r²SCAN+rVV10's energies, in HSE06's gap of 3.73 eV on r²SCAN's structure, has (+1/−1) at 3.23 eV.", "At a charge of +1, it has 1 O at 1.01 Å. At a charge of −1, it has 4 Bi at 2.48 to 2.72 Å and 2 O at 2.81 Å.", "The defect's own relaxation in HSE06 gained 0.02 eV at +1, 0.01 eV at 0 and 0.01 eV at −1.", "From H₂ gas at 1000 K and 1 bar, whatever else that would form, H⁺ costs −2.05 eV with the Fermi level at the valence-band top."]}, "run_times": {"this_property": ["Our DFT code, r²SCAN single point, 2 runs (14 atoms): 7 s (36 k-points) and 18 s (160 k-points) on 4 vCPUs (AMD EPYC).", "Our DFT code, r²SCAN single point with band energies (14 atoms, 36 k-points, bands at 94 k-points): 7 s on 16 vCPUs (AMD EPYC).", "Our DFT code, r²SCAN single point with band energies, 3 runs (14 atoms): from 8 s (100 k-points, bands at 4 k-points) to 13 s (36 k-points, bands at 32 k-points) on 4 vCPUs (AMD EPYC), summing to 32 s.", "Our DFT code, HSE06 single point with band energies (14 atoms, 25 k-points, bands at 9 k-points): 52 s on 16 vCPUs (AMD EPYC).", "Our DFT code, r²SCAN DFPT Γ-point phonons, permittivity and Born charges with their ground state (14 atoms, 36 k-points, further k-points of its own for the field's response): 56 s on 4 vCPUs (AMD EPYC 9R45).", "pydefect, finite-size charge corrections, 28 runs: 2 to 3 s each on 4 vCPUs (AMD EPYC), summing to 76 s.", "Its runs, timed or not, include those on the perfect crystal, and the semilocal search for the defect's structures."]}}